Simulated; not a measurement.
{"formula": "Ba2TcF8", "space_group": "C2/m", "property": "a calculation that gave no result", "of": {"calculation": "magnetocrystalline anisotropy", "settings": {"functional": "r2SCAN", "self-consistent": false}}, "method": {"name": "magnetocrystalline anisotropy, for the crystal as relaxed in r²SCAN", "program": "dft"}, "notes": ["The remaining notes are on the crystal's structure and ground state.", "r²SCAN can choose the wrong magnetic order, or give one to a crystal that really has none."], "caution": "The crystal's structure or ground state is in some doubt; see the notes after the results.", "structure": {"cell": {"a": 10.686, "b": 8.011, "c": 4.938, "beta": 109.44}, "sites": [["Ba", "4i", 0.3354, 0, 0.6398], ["Tc", "2a", 0, 0, 0], ["F", "4i", 0.1118, 0, 0.7657], ["F", "4i", 0.4108, 0, 0.1925], ["F", "8j", 0.1179, 0.1689, 0.2412]], "relaxed_in": "r²SCAN", "starting_structure": "a calculated one from the Alexandria database"}, "ground_state": {"method": "r²SCAN", "program": "dft", "energy_above_hull_meV_per_atom": 44, "magnetic_order": "ferromagnetic", "kind_of_order_is_decided_in_this_method": false}, "notes_on_the_results": {"notes": ["The anisotropy is not settled, since second variation couldn't be solved, and self-consistent runs alone aren't made for an order of so low a symmetry. The finest k-mesh has 60 points, with a smearing of 0.05 eV.", "The remaining notes are on the crystal's structure and ground state.", "The magnetic order is undecided, since the lowest states are too close to rank with confidence.", "Without a U, the gap in r²SCAN of a compound with moments on an open d shell can be several times too narrow."]}, "run_times": {"this_calculation": ["r²SCAN single point with force-theorem magnetic anisotropy, stopped by an error (11 atoms, 60 k-points, spin-polarised): 15 s on 16 vCPUs (Intel Xeon).", "r²SCAN single point (11 atoms, 60 k-points, spin-polarised): 57 s on 4 vCPUs (Intel Xeon).", "pymatgen, Ewald sums of magnetic dipoles: 1 s on 4 vCPUs (AMD EPYC).", "Together these used 7.9 vCPU-minutes."]}}